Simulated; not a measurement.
{"formula": "NaScIn2Br6", "space_group": "R3", "property": "Bader charges", "method": {"name": "r²SCAN+rVV10, with Bader's analysis of the density", "program": "our DFT code", "known_error": "In our tests on over 100 crystals, our DFT code's and VASP's mean charges of an element differed by 0.01 e in the median, and by about 0.3 e at most, in perchlorates, where our DFT code's match a calculation with all the electrons."}, "notes": ["A Bader charge is not an oxidation state: in a salt it's usually smaller, and in an alloy it also counts how the atoms share the space.", "Our own script averages the atoms' charges, and gives any maximum of the density on a bond between two like atoms of a non-metal or metalloid to those atoms.", "The remaining notes are on the crystal's structure and ground state.", "The gap of a halide in r²SCAN+rVV10 is typically 25 to 35% too narrow, by our tests."], "values": {"mean_charges_e": {"Na": 0.87, "Sc": 1.92, "In": 0.77, "Br": -0.72}, "mean_basin_volumes_Å3": {"Na": 9.1, "Sc": 10.3, "In": 32.6, "Br": 37.5}}, "structure": {"cell": {"a": 7.705, "c": 18.065}, "sites": [["Na", "3a", 0, 0, 0], ["Sc", "3a", 0, 0, 0.4968], ["In", "3a", 0, 0, 0.2663], ["In", "3a", 0, 0, 0.7702], ["Br", "9b", 0.0149, 0.4327, 0.2429], ["Br", "9b", 0.0994, 0.7379, 0.076]], "relaxed_in": "r²SCAN+rVV10", "starting_structure": "a calculated one from the Alexandria database"}, "ground_state": {"method": "r²SCAN+rVV10", "program": "our DFT code", "energy_above_hull_meV_per_atom": 21, "magnetic_order": "none"}, "repeats": [{"of": "Bader's analysis", "report": ["The program critic2 divided VASP's r²SCAN+rVV10 density of our DFT code's structure among the atoms by Bader's method.", "Bader charges, in e, as each element's mean: Na +0.87, Sc +1.91, In +0.77 and Br −0.72."]}], "run_times": {"this_property": ["Our DFT code, r²SCAN+rVV10 single point with Bader charges (10 atoms, 5×5×5 k-mesh): 28 s on 4 vCPUs (Intel Xeon)."]}}